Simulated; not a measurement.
{"formula": "ZnMoO4", "space_group": "P-1", "property": "band gap", "method": {"name": "HSE06, without phonons or spin–orbit coupling, but for the values that name the coupling", "program": "dft", "known_error": "In our tests on 35 oxides of early transition metals to which it gave over 4 eV, HSE06's gap was always wider than the measured one, mostly an edge of absorption, by 1.0 eV on average."}, "notes": ["HSE06's band edges were sought on its k-mesh, at points where the ground state's bands lie at or near their edges, and where its own levels pointed to a narrower gap. So a place that symmetry doesn't fix is usually taken from those bands, and is only rough.", "Coordinates of k are in the reciprocal axes of the conventional cell."], "values": {"band_gap_eV": 5.1, "gap_type": "indirect", "valence_top_at": "near k = (−0.33, 0.47, 0.25)", "conduction_bottom_at": "zone-boundary point k = (0, 0, 0.5)", "least_direct_gap_eV": 5.17, "least_direct_gap_at": "near k = (−0.08, 0.21, 0.34)", "band_gap_with_spin_orbit_eV": 5.1}, "structure": {"cell": {"a": 6.955, "b": 8.34, "c": 9.695, "alpha": 96.58, "beta": 107.02, "gamma": 101.71}, "sites": [["Zn", "2i", 0.0322, 0.1144, 0.2877], ["Zn", "2i", 0.2537, 0.6952, 0.9099], ["Zn", "2i", 0.4662, 0.3056, 0.512], ["Mo", "2i", 0.0226, 0.2964, 0.625], ["Mo", "2i", 0.3003, 0.3969, 0.1602], ["Mo", "2i", 0.4943, 0.0108, 0.2433], ["O", "2i", 0.0221, 0.123, 0.7141], ["O", "2i", 0.0487, 0.2681, 0.1432], ["O", "2i", 0.1425, 0.2723, 0.4837], ["O", "2i", 0.1523, 0.4805, 0.7531], ["O", "2i", 0.2347, 0.7005, 0.4612], ["O", "2i", 0.2546, 0.5619, 0.0725], ["O", "2i", 0.2643, 0.867, 0.7625], ["O", "2i", 0.3396, 0.9048, 0.0699], ["O", "2i", 0.3507, 0.1372, 0.3181], ["O", "2i", 0.441, 0.289, 0.0768], ["O", "2i", 0.4467, 0.4775, 0.3501], ["O", "2i", 0.4501, 0.135, 0.6465]], "relaxed_in": "r²SCAN", "starting_structure": "a measured one from the Crystallography Open Database"}, "measured": ["The measured optical gap is about 3.96 eV, as the cut-off of a 2 mm thickness, at an unstated temperature, by optical transmission, on a single crystal, taken here to be of the form with space group P-1 (Shlegel et al., arXiv:1312.3515, 2013).", "A measured optical gap includes the effect of vibrations, which usually narrow it, by as much as 1 eV in the widest gaps. The exciton's binding lowers it too, and only some calculations include that. It can lie above a calculated one where the gap is indirect or forbidden, or where it is read from a Tauc plot, which depends on the kind of transition that is assumed."], "ground_state": {"method": "r²SCAN", "program": "dft", "energy_above_hull_meV_per_atom": 0, "band_gap_eV": 3.9, "magnetic_order": "none"}, "notes_on_the_results": {"notes": ["Spin–orbit coupling doesn't change the gap in r²SCAN on this structure, and so is taken not to change HSE06's."]}, "run_times": {"this_property": ["HSE06 single point with band energies (36 atoms, 12 k-points, bands at 4 k-points): 5.3 min on 16 vCPUs (AMD EPYC).", "r²SCAN+SOC single point with band energies (36 atoms, 24 k-points, with a search for the band edges): 54 min on 16 vCPUs (AMD EPYC).", "Together these used 16 vCPU-hours.", "Of these, the runs added for a study of the band edges with spin–orbit coupling used 14 vCPU-hours."]}}